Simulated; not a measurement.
{"formula": "Ca2TiSnSi2O10", "space_group": "P-1", "property": "point defect", "of": {"defect": "Cr on Sn's site"}, "method": {"name": "HSE06 supercell at one k-point, with the atoms held where r²SCAN left them after a search in PBEsol, and corrected for its size", "program": "VASP 6.6.1, with our DFT code for the band gap and the permittivities, and pydefect 0.10.1 for the correction", "known_error": "Twelve levels of V to Ni in five semiconductors, none an oxide or halide, lay 0.2 eV too near the valence band on average and up to 0.75."}, "notes": ["Charges from +2 to −2 were calculated, in a supercell of 80 atoms whose images lie 10.1 Å apart. There, at one mean-value k-point, away from Γ, VASP relaxed 30 defect structures with PBEsol, and then, with r²SCAN, the best at each charge that the defect held. A relaxation stops, often at its first step in the second functional, once it is predicted to gain under 4 meV more in the first or 8 meV in the second, and that gain is counted. One that runs out of steps may have up to 50 meV left. The size correction (after Kumagai and Oba) uses a static permittivity of 11 to 21 by axis.", "Only the nearest neighbours are listed, so longer bonds may be left out.", "In such a compound of Ti, HSE06's gap may be too wide as well as too narrow, and the levels' depths err with it.", "The remaining notes are on the crystal's structure and ground state.", "In a wide-gap oxide of Ti, V, Nb, Ta, Mo or W, the gap in r²SCAN is typically 0 to 15% below the measured edge of absorption, by our tests."], "caution": "Some of these results are doubtful; see the notes after them.", "values": {"host_band_gap_eV": 5.05, "stable_charges": [1, 0, -1], "transition_levels": [{"charges": "+1/0", "above_valence_band_eV": 1.45, "below_conduction_band_eV": 3.59}, {"charges": "0/-1", "above_valence_band_eV": 2.21, "below_conduction_band_eV": 2.84}]}, "structure": {"cell": {"a": 5.462, "b": 5.534, "c": 7.132, "alpha": 104.47, "beta": 103.35, "gamma": 106.02}, "sites": [["Ca", "2i", 0.3334, 0.6666, 0.2245], ["Ti", "1a", 0, 0, 0], ["Sn", "1b", 0, 0, 0.5], ["Si", "2i", 0.3211, 0.6837, 0.7513], ["O", "2i", 0.0799, 0.9243, 0.2405], ["O", "2i", 0.1001, 0.6843, 0.8735], ["O", "2i", 0.2682, 0.3871, 0.5994], ["O", "2i", 0.3222, 0.8879, 0.6206], ["O", "2i", 0.386, 0.2418, 0.0783]], "relaxed_in": "r²SCAN", "starting_structure": "a calculated one from the Materials Project"}, "ground_state": {"method": "r²SCAN", "program": "our DFT code", "energy_above_hull_meV_per_atom": 1, "magnetic_order": "none"}, "notes_on_the_results": {"notes": ["VASP then ran HSE06 on five of the defect's structures and on the perfect cell, with the atoms held. Those are the states that were stable in r²SCAN or might become so, with any other spin that lay lowest in PBEsol but that neither of the two could hold, and the hybrid hasn't tested any other charge. The valence-band top is the perfect cell's highest level, moved by r²SCAN's step from its k-point to the true top, and the gap of 5.0 eV is HSE06's by our DFT code. These values leave out spin–orbit coupling, which hardly changes the ground state's gap.", "As the Fermi level rises through the gap, the defect's charge goes from +1 to 0, then −1. (+1/0) lies 1.45 eV above the valence-band top and 3.59 eV below the conduction-band bottom. (0/−1) lies 2.21 eV above the valence-band top and 2.84 eV below the conduction-band bottom.", "Counting from the valence-band top, the study from r²SCAN's energies, in the same gap, has (+2/+1) at 0.76 eV; (+1/0) at 1.95 eV; (0/−1) at 2.63 eV.", "At a charge of +1, with one unpaired electron and 76% of the atoms' spin on one Cr, it has 6 O at 1.71 to 2.00 Å, where Sn had 6 O at 1.97 to 2.10 Å. At a charge of 0, with two unpaired electrons and 93% of the atoms' spin on one Cr, it has 6 O at 1.81 to 2.03 Å, where Sn had 6 O at 1.97 to 2.10 Å. At a charge of −1, with three unpaired electrons and 96% of the atoms' spin on one Cr, it has 6 O at 1.91 to 2.05 Å, where Sn had 6 O at 1.97 to 2.10 Å.", "In HSE06 some of the charge is in a band at a charge of −2, so that state is left out.", "At a charge of +2, HSE06 leaves a force of 1.1 eV/Å, net of any in the perfect cell, on an atom of a localised state that misses being stable by 0.02 eV, so that state might gain up to some tenths of an eV by relaxing.", "At a charge of 0 at least one starting structure didn't settle, or rearranged the whole cell, and is left out. Where Cr has a partly filled d or f shell, its levels are less sure, since its structures and spins come from semilocal functionals, and a hybrid too can misplace such a shell.", "These further numbers aren't settled. A state at a charge of −2 isn't counted, since some of the charge is in a band. If it is counted, then by HSE06's own states, at +2, +1, 0, −1 and −2, (−1/−2) lies 0.26 eV below the conduction-band bottom. The energy of so spread an electron depends on the cell. At its one k-point, the perfect crystal's lowest empty level lies 0.00 eV above the conduction-band bottom, and the electron gains up to 0.14 eV by exchange with itself."]}, "run_times": {"this_property": ["Our DFT code, r²SCAN single point (16 atoms, 60 k-points): 14 s on 4 vCPUs (Intel Xeon).", "Our DFT code, HSE06 single point with band energies (16 atoms, 36 k-points, bands at 6 k-points): 74 s on 16 vCPUs (AMD EPYC).", "Our DFT code, r²SCAN single point with band energies (16 atoms, 120 k-points, bands at 4 k-points): 10 s on 16 vCPUs (AMD EPYC).", "Our DFT code, r²SCAN DFPT Γ-point phonons, permittivity and Born charges with their ground state (16 atoms, 60 k-points, further k-points of its own for the field's response): 32 s on 16 vCPUs (AMD EPYC).", "pydefect, finite-size charge corrections, 28 runs: 2 to 4 s each on 4 vCPUs (AMD EPYC), summing to 69 s.", "Its runs, timed or not, include those on the perfect crystal, and the semilocal search for the defect's structures."]}}